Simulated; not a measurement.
{"formula": "Ca4Ag3Au", "space_group": "Pmm2", "property": "relaxed structure and formation energy", "method": {"name": "r²SCAN", "program": "dft", "known_error": "On alloys and other crystals with few anions or none in our tests, it missed measured formation enthalpies by 0.05 eV per atom and volumes by 1.5% on average. Its competing phases and elements may have used one too. Put on one zero, their energies agreed within 0.13 meV per atom in nine of ten, but about one magnetic run in fifty ended in another state."}, "notes": ["A learned potential took the relaxation's first steps, and DFT finished it. No distortion of lower symmetry was looked for, except any that an order of spins or orbitals brings, so the crystal may be unstable against one.", "The values with spin–orbit coupling rest on a further run, with no atom moved. All the others leave it out.", "The hull is built from a list of measured and predicted phases of these elements, in the same method. Most of those were relaxed by a learned potential and then loosely by DFT, which in a few left the potential's cell as it was.", "In our tests the cohesive energies of 22 transition metals missed by 0.4 eV per atom on average, and a compound carries its elements' errors in proportion.", "The states at the Fermi level are averaged over about 0.1 eV.", "A label such as Ca1 counts that element's sites, in the structure's order.", "The formation energy is relative to fcc Ca, fcc Ag and fcc Au.", "Our list of phases has no other structure of this formula, so none was compared."], "structure": {"cell": {"a": 4.062, "b": 4.627, "c": 11.209}, "sites": [["Ca", "1a", 0, 0, 0], ["Ca", "1b", 0, 0.5, 0.2754], ["Ca", "1c", 0.5, 0, 0.4979], ["Ca", "1d", 0.5, 0.5, 0.7862], ["Ag", "1a", 0, 0, 0.7137], ["Ag", "1b", 0, 0.5, 0.5666], ["Ag", "1c", 0.5, 0, 0.2149], ["Au", "1d", 0.5, 0.5, 0.0626]], "relaxed_in": "r²SCAN", "before_relaxation": {"source": "a calculated one from the Open Quantum Materials Database", "space_group": "Pmm2", "cell": {"a": 4.07, "b": 4.626, "c": 11.277}, "sites": [["Ca", "1a", 0, 0, 0], ["Ca", "1b", 0, 0.5, 0.2761], ["Ca", "1c", 0.5, 0, 0.498], ["Ca", "1d", 0.5, 0.5, 0.786], ["Ag", "1a", 0, 0, 0.7166], ["Ag", "1b", 0, 0.5, 0.5631], ["Ag", "1c", 0.5, 0, 0.2179], ["Au", "1d", 0.5, 0.5, 0.0603]]}}, "values": {"formation_energy_eV_per_atom": -0.444, "energy_above_hull_meV_per_atom": 1, "cohesive_energy_eV_per_atom": 2.99, "band_gap_eV": 0.0, "states_at_fermi_level_per_eV_per_atom": 0.62, "unenhanced_sommerfeld_coefficient_mJ_per_K2_per_mol_of_atoms": 1.46, "density_g_per_cm3": 5.37, "volume_Å3_per_atom": 26.33, "magnetic_order": "none", "formation_energy_with_spin_orbit_eV_per_atom": -0.447, "band_gap_with_spin_orbit_eV": 0.0, "states_at_fermi_level_with_spin_orbit_per_eV_per_atom": 0.61, "dimensions_of_bonding": 3, "is_polar": true, "nearest_neighbours_Å": {"Ag–Ag": 2.84, "Ag–Au": 2.88, "Ca–Au": 3.1, "Ca–Ag": 3.15}, "neighbours": {"Ca1": "3 Ag (2 at 3.15 and 1 at 3.21 Å), 4 Au at 3.16 Å and 6 Ca (2 at 3.86 and 4 at 3.90 Å)", "Ca2": "2 Au at 3.13 Å, 5 Ag (4 at 3.15 and 1 at 3.26 Å) and 8 Ca (2 at 3.86, 4 at 3.96 and 2 at 4.06 Å)", "Ca3": "7 Ag (2 at 3.16 and 5 at 3.17 Å) and 8 Ca (4 at 3.96, 2 at 3.97 and 2 at 4.06 Å)", "Ca4": "1 Au at 3.10 Å, 6 Ag (4 at 3.18 and 2 at 3.19 Å) and 8 Ca (4 at 3.90, 2 at 3.97 and 2 at 4.06 Å)", "Ag1 and Ag2": "2 Ag at 2.84 Å (109° apart) and 7 Ca at 3.16 to 3.26 Å", "Ag3": "2 Au at 2.88 Å and 7 Ca (6 at 3.15 and 1 at 3.17 Å)", "Au": "2 Ag at 2.88 Å and 7 Ca (1 at 3.10, 2 at 3.13 and 4 at 3.16 Å)"}, "lowest_mixture_of_other_formulas": [{"formula": "CaAg", "space_group": "Cmcm", "share_of_atoms": 0.5, "formation_energy_eV_per_atom": -0.306, "structure_is_from": "the Materials Project"}, {"formula": "Ca2AgAu", "space_group": "Pmc2_1", "share_of_atoms": 0.5, "formation_energy_eV_per_atom": -0.586, "structure_is_from": "OQMD"}], "energy_above_that_mixture_meV_per_atom": 1}, "notes_on_the_results": {"notes": ["The relaxed crystal is itself among the listed phases, one from OQMD.", "No lower state came from starting with parallel or opposed spins."]}, "run_times": {"relaxation_and_ground_state": ["The learned potential PET-MAD, first guess at the structure, which DFT may not use (8 atoms): 15 s on 4 vCPUs (Intel Xeon).", "r²SCAN single point, 13 runs (8 atoms): from 19 s (180 k-points, light settings) to 60 s (180 k-points, spin-polarised, light settings) on 4 vCPUs (AMD EPYC), summing to 9.7 min.", "r²SCAN relaxation, 2 runs (8 atoms): 13 s (192 k-points, 4 steps) and 20 s (432 k-points, 5 steps) on 16 vCPUs (AMD EPYC).", "r²SCAN single point with band energies (8 atoms, 210 k-points, bands at 197 k-points): 18 s on 16 vCPUs (AMD EPYC).", "r²SCAN single point with density of states (8 atoms, 147 k-points, 1,176-point k-mesh for the density of states): 16 s on 16 vCPUs (AMD EPYC).", "r²SCAN+SOC single point with density of states (8 atoms, 147 k-points, 1,176-point k-mesh for the density of states): 56 s on 16 vCPUs (AMD EPYC).", "Together these used 73 vCPU-minutes."]}}